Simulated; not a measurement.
{"formula": "Rb2CeYSe4", "space_group": "P2/m", "property": "band gap", "method": {"name": "HSE06, without phonons or spin–orbit coupling", "program": "dft", "known_error": "We have no test on such magnets, and in our tests on 44 magnetic insulators of 3d metals HSE06 missed the measured gap by 0.7 eV on average."}, "notes": ["Whether the gap is direct is judged in the zone of the magnetic cell, which is twice as large as the crystal's primitive cell and folds its bands.", "The remaining notes are on the crystal's structure and ground state.", "r²SCAN leaves the 4f electron of trivalent Ce at the Fermi level, which can make an insulator a metal. A partly filled 4f shell has several states in r²SCAN, and a calculation can end in one that is up to 0.1 eV per atom above the lowest.", "r²SCAN+rVV10 can choose the wrong magnetic order, or give one to a crystal that really has none."], "caution": "The crystal's structure or ground state is in some doubt; see the notes after the results.", "values": {"band_gap_eV": 2.87, "gap_type": "indirect, but nearly direct", "least_direct_gap_eV": 2.88}, "structure": {"cell": {"a": 7.445, "b": 4.296, "c": 8.269, "beta": 107.42}, "sites": [["Rb", "1a", 0, 0, 0], ["Rb", "1e", 0.5, 0.5, 0], ["Ce", "1f", 0, 0.5, 0.5], ["Y", "1g", 0.5, 0, 0.5], ["Se", "2m", 0.2427, 0, 0.7018], ["Se", "2n", 0.2751, 0.5, 0.3013]], "relaxed_in": "r²SCAN+rVV10", "starting_structure": "a calculated one from the Alexandria database"}, "ground_state": {"method": "r²SCAN+rVV10", "program": "dft", "energy_above_hull_meV_per_atom": 6, "band_gap_eV": 0.93, "magnetic_order": "antiferromagnetic", "kind_of_order_is_decided_in_this_method": false}, "notes_on_the_results": {"notes": ["The remaining notes are on the crystal's structure and ground state.", "The magnetic order is undecided, since the lowest states are too close to rank with confidence.", "The gap depends on the order: in r²SCAN+rVV10 and on the same k-points, another state, with a net moment of 1.0 μB per formula unit, has a gap that is 0.07 eV narrower."]}, "run_times": {"this_property": ["HSE06 single point with band energies (16 atoms, 20 k-points, bands at 7 k-points, spin-polarised): 12 min on 16 vCPUs (AMD EPYC)."]}}